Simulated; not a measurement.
{"formula": "HfFeCo2B", "space_group": "P4/mmm", "property": "plasma frequency and Fermi velocity", "method": {"name": "r²SCAN", "program": "The DFT code and BoltzTraP2 26.3.1", "known_error": "In our tests on 28 metals, its plasma frequencies missed the measured ones by 13% in the median and were mostly too high, most of all in the magnets Fe and FeSn, at 1.7 and 2.6 times the measured."}, "notes": ["BoltzTraP2 interpolated the bands from 322 irreducible k-points. The sums over the Fermi surface are at 300 K, without spin–orbit coupling. The plasma frequency is Drude's, unscreened. All electrons are taken to have one mean free path λ, which isn't calculated. Correlations that make electrons heavier are left out.", "These are the figures of the magnetic order that is given, and can change much with that order.", "The remaining notes are on the crystal's structure and ground state.", "r²SCAN puts the magnetic metals Cr, Fe and Co too low in energy beside many of their compounds, so one that has been made can seem unstable, most of all where that element is among its competing phases.", "r²SCAN can give a metal moments that are too large, or that the real one lacks, and can choose the wrong order."], "caution": "The crystal's structure or ground state is in some doubt; see the notes after the results.", "structure": {"cell": {"a": 3.825, "c": 3.877}, "sites": [["Hf", "1a", 0, 0, 0], ["Fe", "1c", 0.5, 0.5, 0], ["Co", "2e", 0, 0.5, 0.5], ["B", "1d", 0.5, 0.5, 0.5]], "relaxed_in": "r²SCAN", "starting_structure": "a calculated one from the Alexandria database"}, "values": {"plasma_frequency_eV": 2.43, "rms_fermi_velocity_1e5_m_per_s": 2.26, "resistivity_times_mean_free_path_1e-16_ohm_m2": 22.6, "lowest_plasma_frequency_eV": 2.15, "highest_plasma_frequency_eV": 2.91, "resistivity_times_mean_free_path_along_best_axis_1e-16_ohm_m2": 17.2, "resistivity_times_mean_free_path_along_worst_axis_1e-16_ohm_m2": 26.8, "spin_polarisation_of_current_percent": -10}, "ground_state": {"method": "r²SCAN", "program": "dft", "energy_above_hull_meV_per_atom": 269, "magnetic_order": "ferromagnetic", "kind_of_order_is_decided_in_this_method": false}, "notes_on_the_results": {"notes": ["The plasma frequency is 2.15 eV in the ab plane and 2.91 along c, with a root mean square of 2.43.", "The resistivity times λ is 26.8 × 10⁻¹⁶ Ω m² in the ab plane and 17.2 along c, with a harmonic mean of 22.6.", "The mean plasma frequency is 1.63 eV for the majority spin and 1.80 eV for the minority spin, which add in squares. In these sums the two spins have 0.33 and 0.17 states per eV and atom, with root-mean-square velocities of 1.86 and 2.90 × 10⁵ m/s. With one relaxation time, the current's spin polarisation is 10%, in favour of the minority spin.", "The remaining notes are on the crystal's structure and ground state.", "The magnetic order is undecided, since the lowest states are too close to rank with confidence."]}, "run_times": {"this_property": ["r²SCAN single point with band energies (5 atoms, 1,568 k-points, bands at 135 k-points, spin-polarised): 48 s on 4 vCPUs (Intel Xeon).", "r²SCAN single point with band energies, 2 runs (5 atoms, 1,568 k-points, spin-polarised): 16 s (bands at 322 k-points) and 26 s (bands at 320 k-points) on 16 vCPUs (Intel Xeon).", "BoltzTraP2, band interpolation and Boltzmann transport, 2 runs (5 atoms): 6 s (5 bands, 135 irreducible k-points) and 6 s (8 bands, 322 irreducible k-points) on 4 vCPUs (AMD EPYC).", "Together these used 15 vCPU-minutes."]}}